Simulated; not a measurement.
{"material": "amorphous Hf₀.₉Si₀.₁O₂ on InAs", "family": "amorphous insulators on silicon, germanium and other cubic channels", "design": {"channel": "InAs", "host": "Hf", "guest": "Si", "share": 0.1, "nitrogen": 0}, "what": "band alignment of amorphous Hf₀.₉Si₀.₁O₂ and InAs(001), as the mean of 10 stacks", "method": "A stack is periodic, with two abrupt interfaces on InAs(001), and has no native oxide, interlayer, hydrogen or fixed charge. Both of the channel's faces end in In. The insulator has just enough extra anions to take the electrons of the faces' cut bonds. The insulator was melted and quenched between the faces by the learned potential PET-MAD, with every mass set to 25 u, under restraints that keep the channel whole, its back bonds free of anions, the anions apart and the film unpolarised. Then r²SCAN relaxed it for up to about eight steps at one k-point, with the channel's inner planes held, and lined up the two sides by the potentials at their atoms. The insulator's edges are medians over 6 cells of the glass alone, which PET-MAD quenched and r²SCAN relaxed. They are from PBE0 with 1/ε∞ of exact exchange, in one snapshot of PET-MAD's zero-point and 300 K vibrations. The channel's edges are HSE06's at r²SCAN's lattice, with the valence edge raised as spin–orbit coupling raises r²SCAN's. The code is our DFT code, but for the channel's lattice and spin–orbit shift and the glass's ε∞, which are VASP's. The optical permittivity is from r²SCAN in VASP.", "check_against_measurements": {"summary": "This method failed its check, against internal photoemission from one group on 12 channels and photoemission from seven groups on silicon. Between channels, a change in the insulator's conduction edge over the channel's valence edge was 0.68 eV off (root mean square), where 0.5 was allowed and predicting no change gives 0.70. A change of insulator was 0.69 eV off for electrons, against 0.64, and 0.87 for holes, against 0.92. Without silica, both were about twice as far off as predicting no change. Against internal photoemission, the conduction edges of insulators other than silica lay 0.5 eV too low on silicon, on average, and 0.5 eV too high on germanium. Barriers for holes were 0.7 eV too high on average, and Al₂O₃'s and HfO₂'s on silicon 0.9 to 2.3 eV too high. Nine of the alloy channels weren't compared, SiGe among them. The channel's gap, which the barrier for electrons subtracts, is unchecked, as are the density, the permittivity and the bonds.", "properties": {}}, "caveats": ["The potential feels no long-range field, and it sets where the ions near the interface end up, and so the interface's dipole. Melting eight pairs again in r²SCAN moved their mean barriers by up to 0.7 eV, and the standard errors leave that out.", "A stack has a gap if r²SCAN gives it over 0.3 eV at its one k-point. The others are averaged in, and the mean is unsound if they are the majority.", "By our own rule, a cell is partly crystallised if its cations' strongest Bragg peak is over half a perfect crystal's. Glassy ones have 0.15 to 0.4 of it, and some lie between.", "The hybrid's gaps of these glasses can miss those of real films by about 2 eV either way. Silica's is 9.9 eV against a measured 8.9 (Afanas'ev and Stesmans, 2000)."], "percent_of_stacks_with_a_gap": 100.0, "channel_gap_ev": 0.236, "values": {"electron_barrier_ev": 3.641, "hole_barrier_ev": 2.602, "insulator_gap_ev": 6.479, "density_g_cm3": 8.129, "optical_permittivity": 3.819}, "standard_errors_of_sampling": {"electron_barrier_ev": 0.126, "hole_barrier_ev": 0.096, "insulator_gap_ev": 0.126, "density_g_cm3": 0.129, "optical_permittivity": 0.066}, "standard_deviation_between_stacks_ev": 0.232, "with_the_glass_edges_from": {"r2scan": {"electron_barrier_ev": 2.971, "hole_barrier_ev": 1.558}, "hse06": {"electron_barrier_ev": 3.377, "hole_barrier_ev": 2.255}, "dielectric_dependent_pbe0_at_rest": {"electron_barrier_ev": 3.755, "hole_barrier_ev": 2.73}}, "partly_crystallised_but_counted_with_the_rest": {"stacks": "0 of 10", "cells_of_the_glass": "0 of 6"}, "definitions": "The barrier for holes is the channel's valence edge less the insulator's, and that for electrons is the insulator's conduction edge less the channel's. By our own rule, the glass's valence edge passes over one filled level for every 20 anions, which in oxides usually puts it 0.2 to 0.7 eV under the highest, and with nitrogen can put it further. Its conduction edge passes over up to as many empty levels that are spread over fewer than ten atoms.", "run_times": ["r²SCAN and HSE06 on the channel's crystal in our DFT code (8 atoms): 52 s on 16 vCPUs (AMD EPYC).", "melt, quench and vibrations of the glass with PET-MAD, 6 runs (99 atoms): 1,576 to 2,757 s each on 4 vCPUs (AMD EPYC).", "r²SCAN relaxation of the glass in our DFT code, 6 runs (99 atoms): 158 to 299 s each on 16 vCPUs (AMD EPYC, Intel Xeon).", "levels of the glass in our DFT code, once with HSE06 and twice with dielectric-dependent PBE0, 6 runs (99 atoms): 419 to 753 s each on 16 vCPUs (AMD EPYC, Intel Xeon).", "melt and quench of the insulator on the channel with PET-MAD, 10 runs (250 atoms): 681 to 1,716 s each on 16 vCPUs (AMD EPYC, Intel Xeon).", "r²SCAN relaxation of the stack in our DFT code, 10 runs (250 atoms): 409 to 1,880 s each on 16 vCPUs (AMD EPYC, Intel Xeon)."]}